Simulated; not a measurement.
{"formula": "Sr2MgRhO6", "space_group": "I4/m", "property": "refractive index and optical absorption", "method": {"name": "r²SCAN by independent particles, moved to HSE06's gap, without excitons, local fields, phonons or spin–orbit coupling", "program": "dft", "known_error": "We have no test on magnets, and in our tests on 54 other crystals with direct gaps over 1.2 eV, it missed the refractive index measured below the gap by 3% on average."}, "notes": ["The onsets share the error of HSE06's gap. In our one test on a magnet of a 4d or 5d metal HSE06's gap was about 2 eV wider than the measured one, and in 44 magnetic insulators of 3d metals it missed by 0.7 eV on average.", "The remaining notes are on the crystal's structure and ground state.", "r²SCAN can choose the wrong magnetic order, or give one to a crystal that really has none."], "caution": "Some of these results are doubtful; see the notes after them.", "structure": {"cell": {"a": 5.534, "c": 7.922}, "sites": [["Sr", "4d", 0, 0.5, 0.25], ["Mg", "2a", 0, 0, 0], ["Rh", "2b", 0, 0, 0.5], ["O", "4e", 0, 0, 0.2576], ["O", "8h", 0.2241, 0.2914, 0]], "relaxed_in": "r²SCAN", "starting_structure": "a calculated one from the Alexandria database"}, "values": {"refractive_index_at_long_wavelengths": 2.96, "electronic_permittivity": 8.76, "refractive_index_at_589_nm": 2.16, "refractive_index_at_589_nm_by_polarisation": {"across c": 2.35, "along c": 1.76}, "birefringence_at_long_wavelengths": 0.053, "birefringence_at_589_nm": 0.592, "abbe_number": null, "onset_of_direct_absorption_at_1_per_μm_eV": 1.34, "onset_above_band_gap_eV": 0.33, "onset_of_direct_absorption_at_10_per_μm_eV": 1.64, "direct_absorption_at_589_nm_per_μm": 58, "efficiency_of_an_ideal_solar_cell_0.5_μm_thick_by_direct_absorption_percent": 24.5}, "ground_state": {"method": "r²SCAN", "program": "dft", "energy_above_hull_meV_per_atom": 0, "magnetic_order": "antiferromagnetic"}, "notes_on_the_results": {"notes": ["Every transition is moved up by 0.72 eV, which makes the least direct gap 1.01 eV, as in HSE06. That is also its band gap.", "The transition across r²SCAN's least direct gap is forbidden or nearly so: its Kane energy 2|p|²/m is under 0.01 eV. The first transition at that point whose mean Kane energy is 1 eV or more lies 0.58 eV higher.", "Direct absorption that is under 1 per μm, but can still matter in a thick piece, begins at the least direct gap of 1.01 eV.", "Some polarisation reaches 1 per μm at 1.22 eV, and at 1.59 eV all of them do, a spread of 0.37 eV. By axis, it is first reached at 1.22 eV across c and 1.59 eV along c.", "Up to 8 eV, the mean ε₂, smoothed by 0.1 eV, has peaks of 20 at 1.9 eV, 4.4 at 5.3 eV and 3.9 at 7.5 eV.", "Light of 589 nm lies above the direct gap, so the index there is the real part of a complex one, which we haven't tested and which can change fast with the wavelength. The mean index doesn't rise from 656 nm to 486, where it is 3.68 and 1.76, so it has no Abbe number.", "Sunlight (AM1.5G) offers 47.7 mA/cm² above the band gap of 1.01 eV, of which a film 500 nm thick on a mirror, with no reflection at its front, absorbs 37.3. With only the radiative loss of a perfect absorber with that gap, a film's efficiency would be 24.5%. That is as uncertain as the absorption near the edge.", "The shift exceeds the gap that it corrects, so the strength of the absorption near the edge is uncertain. Where that absorption is strong, the index is uncertain too, even at long wavelengths. In a magnet one shift for all transitions is crude, and those within an ion's own shell, which colour many such crystals, are missing.", "HSE06 can hold up moments and open a false gap in a compound of a 4d or 5d metal that is really a metal, as many ruthenates and molybdates are.", "The remaining notes are on the crystal's structure and ground state.", "The crystal's relaxation began in space group P2_1/c with 20 atoms in the primitive cell, and ended within 0.03 Å of the higher symmetry of space group I4/m.", "Without a U, the gap in r²SCAN of a compound with moments on an open d shell can be several times too narrow.", "The ground state leaves out spin–orbit coupling, which is strong on Rh, and can change or remove the moments, and with them the order and any gap."]}, "run_times": {"this_property": ["HSE06 single point with band energies (20 atoms, 32 k-points, bands at 3 k-points, spin-polarised): 41 s on 16 vCPUs (AMD EPYC).", "r²SCAN single point with independent-particle optics (20 atoms, 150 k-points, 75-point k-mesh for the optics, 168 bands, k·p interpolation between the k-points, spin-polarised): 69 s on 16 vCPUs (AMD EPYC).", "r²SCAN single point with independent-particle optics (20 atoms, 150 k-points, 1 k-point for the optics, 54 empty bands, spin-polarised): 54 s on 16 vCPUs (AMD EPYC).", "Together these used 44 vCPU-minutes."]}}